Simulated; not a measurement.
{"formula": "C4H6N2O", "space_group": "Fdd2", "property": "relaxed structure and formation energy", "method": {"name": "r²SCAN+rVV10", "program": "dft", "known_error": "On molecular and organic crystals with hydrogen in our tests, none with a Hubbard U, it put 14 formation energies 0.1 eV per atom below their measured enthalpies, and made volumes 5% too small, on average. Its competing phases and elements may have used any of our builds. Put on one zero, their energies agreed within 0.13 meV per atom in nine of ten, but about one magnetic run in fifty ended in another state."}, "notes": ["The hull is built from a list of measured and predicted phases of these elements, in the same method. Most of those were relaxed by a learned potential and then loosely by DFT, which in a few left the potential's cell as it was.", "The formation energy leaves out zero-point energy, which matters with so much hydrogen, and in our tests those of compounds rich in N–H bonds lay 0.06 to 0.19 eV per atom below their measured enthalpies.", "The cohesive energy is relative to free atoms, and not to free molecules.", "An organic compound can lie far above the hull and still keep, since its bonds change only over high barriers.", "The groups are judged by their atoms' distances, and leave out bonds to metals.", "A label such as C1 counts that element's sites, in the structure's order.", "The formation energy is relative to graphite, H₂ molecules, O₂ molecules and N₂ molecules.", "In a crystal of molecules, the gap in r²SCAN+rVV10 was typically 35 to 45% narrower than by G₀W₀ in our tests."], "structure": {"cell": {"a": 11.741, "b": 16.549, "c": 9.431}, "sites": [["C", "16b", -0.0017, 0.1847, 0], ["C", "16b", 0.0412, 0.1854, 0.5501], ["C", "16b", 0.0818, 0.1005, 0.5535], ["C", "16b", 0.0801, 0.2517, 0.4744], ["H", "16b", 0.0486, 0.0669, 0.4625], ["H", "16b", 0.0537, 0.0701, 0.6501], ["H", "16b", 0.1184, 0.3279, 0.1636], ["H", "16b", 0.0756, 0.3474, 0.7976], ["H", "16b", 0.1048, 0.4336, 0.3894], ["H", "16b", 0.0962, 0.0043, 0.1564], ["O", "16b", 0.0025, 0.1114, 0.9573], ["N", "16b", 0.0525, 0.2927, 0.1224], ["N", "16b", 0.0791, 0.2151, 0.0882]], "relaxed_in": "r²SCAN+rVV10", "before_relaxation": {"source": "a measured one from the Crystallography Open Database", "space_group": "Fdd2", "cell": {"a": 11.722, "b": 16.945, "c": 9.898}, "sites": [["C", "16b", 0.0038, 0.1829, 0], ["C", "16b", 0.0284, 0.1899, 0.5414], ["C", "16b", 0.0662, 0.1058, 0.5422], ["C", "16b", 0.0689, 0.2535, 0.4711], ["H", "16b", 0.024, 0.0767, 0.4756], ["H", "16b", 0.0528, 0.0834, 0.6299], ["H", "16b", 0.1008, 0.3171, 0.1643], ["H", "16b", 0.1039, 0.3531, 0.7715], ["H", "16b", 0.1111, 0.4332, 0.3652], ["H", "16b", 0.1174, 0.0045, 0.165], ["O", "16b", 0.0031, 0.1111, 0.9615], ["N", "16b", 0.0617, 0.2877, 0.1106], ["N", "16b", 0.0829, 0.2102, 0.0833]]}}, "values": {"formation_energy_eV_per_atom": -0.223, "energy_above_hull_meV_per_atom": 198, "cohesive_energy_eV_per_atom": 4.63, "band_gap_eV": 4.17, "gap_is_direct": true, "least_direct_gap_eV": 4.17, "density_g_per_cm3": 1.42, "volume_Å3_per_atom": 8.81, "magnetic_order": "none", "covalent_groups_of_non_metals_per_formula_unit": {"C4H6N2O": 1}, "dimensions_of_bonding": 0, "is_polar": true, "nearest_neighbours_Å": {"H–N": 1.04, "C–H": 1.08, "C–O": 1.28, "C–N": 1.34}, "neighbours": {"C1": "1 O at 1.28 Å, 1 N at 1.36 Å and 1 C at 1.42 Å", "C2": "1 N at 1.34 Å and 2 C at 1.39 and 1.48 Å", "C3": "3 H at 1.09 Å and 1 C at 1.48 Å", "C4": "1 H at 1.08 Å and 2 C at 1.39 and 1.42 Å (C–C–C 107°)", "H1, H2, H4 and H6": "1 C at 1.08 to 1.09 Å", "H3 and H5": "1 N at 1.04 to 1.05 Å, facing 1 O at 1.60 to 1.67 Å (N–H···O 162 to 175°)", "O": "1 C at 1.28 Å", "N1 and N2": "1 H at 1.04 to 1.05 Å, 1 C at 1.34 to 1.36 Å and 1 N at 1.36 Å (C–N–N 109 to 110°)"}, "lowest_mixture_of_other_formulas": [{"formula": "NH4CH2O2N", "space_group": "Ibam", "share_of_atoms": 0.423, "formation_energy_eV_per_atom": -0.731, "structure_is_from": "the Materials Project"}, {"formula": "NH3", "space_group": "P2_13", "share_of_atoms": 0.308, "formation_energy_eV_per_atom": -0.365, "structure_is_from": "the Materials Project"}, {"formula": "C", "share_of_atoms": 0.269}], "energy_above_that_mixture_meV_per_atom": 198}, "measured": ["Measured at an unlisted temperature: a = 11.722 Å, b = 16.945 Å and c = 9.898 Å (Zhang et al., Acta Crystallographica E, 2004; COD 2203214). The relaxed volume is 6.8% smaller. In the measured cell, the relaxed fractional coordinates put every atom but H within 0.22 Å of its measured place, and every H within 0.41 Å. A measured place of H is often rough, above all where it was found with X-rays, which hardly see H and put it too near the atom that it is bonded to. One C atom's nearest N in the measured crystal lies at 1.32 Å, and in the relaxed one those two lie 1.36 Å apart. Either the calculation or the measurement may be at fault, since published coordinates are often much less sure than the cell.", "Measured: volume 9.45 Å³/atom (293 K, diffraction)."], "notes_on_the_results": {"notes": ["DFT reaches this structure both by itself and after a learned potential has taken the relaxation's first steps. No distortion of lower symmetry was looked for, except any that an order of spins or orbitals brings, so the crystal may be unstable against one.", "Its volume ends 7% smaller than in the measured structure from which it began. The calculation leaves out thermal and zero-point expansion.", "The strongest bonds, judged by their lengths, form separate C₄H₆ON₂ groups, and the shortest contact between those is H–O at 1.60 Å. Between atoms other than H it is O–N at 2.65 Å.", "Another structure of this formula, in space group C2/c, made of separate C₄H₆ON₂ molecules whose atoms are bonded differently, lies 5 meV per atom below the crystal. That structure has a formation energy of −0.228 eV per atom and 8.7 Å³ per atom, and is listed with 52 atoms in its primitive cell. On its own mesh of k-points, that structure's gap is 4.8 eV in r²SCAN+rVV10.", "The relaxed crystal is itself among the listed phases, and the Materials Project or the COD lists a sample in its space group.", "No moments survive from a start with parallel spins.", "The band gap is direct, at Γ."]}, "run_times": {"relaxation_and_ground_state": ["The learned potential PET-MAD, first guess at the structure, which DFT may not use (52 atoms): 33 s on 4 vCPUs (AMD EPYC).", "r²SCAN+rVV10 single point, 2 runs (52 atoms, 3×3×3 k-mesh, spin-polarised): 15 to 16 s each on 16 vCPUs (AMD EPYC).", "r²SCAN+rVV10 relaxation, 4 runs (52 atoms): from 10 s (16 k-points, 3 steps) to 29 s (3×3×3 k-mesh, 14 steps) on 16 vCPUs (AMD EPYC), summing to 82 s.", "r²SCAN+rVV10 single point with band energies, 2 runs (52 atoms, 3×3×3 k-mesh): 14 s (bands at 31 k-points) and 15 s (bands at 19 k-points) on 16 vCPUs (AMD EPYC).", "Together these used 40 vCPU-minutes."]}}